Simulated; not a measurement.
{"formula": "Rb6Au3BrCl2", "space_group": "C2/m", "property": "electric field gradients and quadrupole couplings", "method": {"name": "r²SCAN+rVV10", "program": "dft", "known_error": "These runs use's own PAW data, which differ from the ground state's."}, "notes": ["The gradients are for atoms at rest. Vzz is the tensor's principal value of largest size. A coupling is the size of eQVzz/h, for the isotope's tabulated quadrupole moment Q (Stone, IAEA, INDC(NDS)-0833, 2021). A site's number counts its element's sites in the structure's order.", "Spin–orbit coupling is left out, which can move the gradients at and beside Au. In our tests it moved some heavy elements' by next to nothing, and Bi's in Bi₂Se₃ by over half.", "The remaining notes are on the crystal's structure and ground state.", "In our tests on compounds of Rh, Ir, Pd, Pt or Au with oxygen or a halogen, the gap in r²SCAN+rVV10 was typically 30 to 50% narrower than HSE06's, which may itself be too wide."], "caution": "Some of these results are doubtful; see the notes after them.", "values": {"sites": {"Rb1": {"Vzz_1e21_V_per_m2": -0.3, "asymmetry": 0.82, "isotope": "87Rb", "quadrupole_coupling_size_MHz": 0.981, "highest_NQR_line_MHz": 0.542}, "Rb2": {"Vzz_1e21_V_per_m2": -0.46, "asymmetry": 0.39, "isotope": "87Rb", "quadrupole_coupling_size_MHz": 1.48, "highest_NQR_line_MHz": 0.761}, "Rb3": {"Vzz_1e21_V_per_m2": -0.46, "asymmetry": 0.4, "isotope": "87Rb", "quadrupole_coupling_size_MHz": 1.48, "highest_NQR_line_MHz": 0.757}, "Au1": {"Vzz_1e21_V_per_m2": 2.21, "asymmetry": 0.56, "Vzz_axis": "at 55° to its shortest bond (to Rb)", "isotope": "197Au", "quadrupole_coupling_size_MHz": 29.2, "highest_NQR_line_MHz": 15.3}, "Au2": {"Vzz_1e21_V_per_m2": 1.75, "asymmetry": 0.36, "Vzz_axis": "at 56° to its shortest bond (to Rb)", "isotope": "197Au", "quadrupole_coupling_size_MHz": 23.1, "highest_NQR_line_MHz": 11.8}, "Br": {"Vzz_1e21_V_per_m2": 0.7, "asymmetry": 0.02, "isotope": "79Br", "quadrupole_coupling_size_MHz": 5.25, "highest_NQR_line_MHz": 2.63}, "Cl": {"Vzz_1e21_V_per_m2": 0.179, "asymmetry": 0.3, "isotope": "35Cl", "quadrupole_coupling_size_MHz": 0.353, "highest_NQR_line_MHz": 0.179}}}, "structure": {"cell": {"a": 20.914, "b": 4.734, "c": 9.624, "beta": 104.58}, "sites": [["Rb", "4i", 0.1675, 0, 0.5935], ["Rb", "4i", 0.1698, 0, 0.0741], ["Rb", "4i", 0.4949, 0, 0.2482], ["Au", "2a", 0, 0, 0], ["Au", "4i", 0.3358, 0, 0.6697], ["Br", "2c", 0, 0, 0.5], ["Cl", "4i", 0.3321, 0, 0.1658]], "relaxed_in": "r²SCAN+rVV10", "starting_structure": "a calculated one from the Alexandria database"}, "ground_state": {"method": "r²SCAN+rVV10", "program": "dft", "energy_above_hull_meV_per_atom": 64, "magnetic_order": "none"}, "notes_on_the_results": {"notes": ["By Löwdin's projections in the DFT code, Au1's d orbitals hold 9.96 electrons, and dxy + dx²−y² − (dxz + dyz)/2 − dz² is 0.00, with z along the axis of Vzz; Au2's d orbitals hold 9.96 electrons, and dxy + dx²−y² − (dxz + dyz)/2 − dz² is 0.00, with z along the axis of Vzz. These counts move charge from anions to cations, so they compare only between sites with like neighbours, and to about 0.03 electron. A positive imbalance makes Vzz more positive, but uneven p orbitals, which aren't counted, often outweigh it.", "The gradient at Au1 and Au2 is less sure than the known error says. Those of linear gold(I) were 11 to 38% too small, and those of square-planar gold(III) up to 1.9 mm/s off, most of all where the measured one is near zero.", "Where the asymmetry is near 1, Vzz's sign and axis say little."]}, "run_times": {"this_property": ["r²SCAN+rVV10 single point with electric field gradients (12 atoms, 96 k-points): 50 s on 4 vCPUs (Intel Xeon).", "r²SCAN+rVV10 single point (12 atoms, 96 k-points): 20 s on 16 vCPUs (Intel Xeon).", "Together these used 8.7 vCPU-minutes."]}}